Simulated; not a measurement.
{"formula": "Na3Ag3CdCl8", "space_group": "R-3m", "property": "orbital make-up of the electronic states", "method": {"name": "r²SCAN, with Löwdin's projections of the states", "program": "our DFT code", "known_error": "In our tests on 61 crystals, our DFT code and VASP agreed within 0.05 eV on a centre and 1 point on a share nine times in ten, but another choice of orbitals often changes a share by 10 to 60% of itself, and typically moves a centre by 0.1 eV, or by 0.3 for an early metal's d and 0.7 for a metal's p."}, "notes": ["Our DFT code projects the states on free atoms' orbitals, made orthogonal by Löwdin's method, and our own script averages over energy, so counts and shares are approximate.", "A shell's centre is the mean energy of the middle 80% of its filled states, over all its element's atoms, and its marks are the means around their 10% and 90% points. Its count includes its share of the bonds, so a formally empty shell has one too.", "In our tests against measurement (in arXiv:1505.05245 and arXiv:2007.11150), r²SCAN put the d states of Zn and Cd 1.6 to 3.2 eV too high.", "Energies are from the valence-band top, and states are counted down to −12 eV, or −17 for Cd 4d and Cl 3p. A shell may have gaps between its marks, so its centre is a mean and needn't be a level. Weight in a distant band can pull a mark far out, and the centre too.", "The shares of the highest filled and the lowest empty state are means over any states that are degenerate with them. Those within 0.3 eV can differ, since a flatter band nearby can outweigh that state.", "The remaining notes are on the crystal's structure and ground state.", "r²SCAN puts Cu's and Ag's filled d levels too high, so such a compound's gap is typically 1 to 2 eV too narrow, and can close."], "caution": "Some of these results are doubtful; see the notes after them.", "values": {"filled_shells": {"Ag 4d": {"electrons_per_atom": 9.9, "centre_eV": -1.42, "lower_mark_eV": -3.1, "upper_mark_eV": -0.2}, "Cd 4d": {"electrons_per_atom": 10.0, "centre_eV": -7.35, "lower_mark_eV": -7.5, "upper_mark_eV": -6.9}, "Cl 3p": {"electrons_per_atom": 5.7, "centre_eV": -2.48, "lower_mark_eV": -3.7, "upper_mark_eV": -0.6}}, "shares_within_0.3_eV_of_the_valence_band_top_percent": {"Ag 4d": 55, "Cl 3p": 43, "the rest": 1}, "shares_within_0.3_eV_of_the_conduction_band_bottom_percent": {"Cl 3p": 9, "the rest": 91}, "shares_of_the_highest_filled_state_percent": {"Ag 4d": 53, "Cl 3p": 46, "the rest": 1}, "shares_of_the_lowest_empty_state_percent": {"Cl 3p": 6, "the rest": 94}}, "structure": {"cell": {"a": 7.945, "c": 19.057}, "sites": [["Na", "9d", 0.5, 0, 0.5], ["Ag", "9e", 0.5, 0, 0], ["Cd", "3b", 0, 0, 0.5], ["Cl", "6c", 0, 0, 0.25], ["Cl", "18h", 0.1572, 0.8428, 0.58]], "relaxed_in": "r²SCAN", "starting_structure": "a calculated one from the Alexandria database"}, "ground_state": {"method": "r²SCAN", "program": "our DFT code", "energy_above_hull_meV_per_atom": 6, "magnetic_order": "none"}, "notes_on_the_results": {"notes": ["The rest of the states lies in shells that aren't named, such as most elements' outer s, or in no orbital, as between the atoms. At the conduction-band bottom it is so large that the named shells are a poor description. Most metals' empty p shells aren't projected on, so their neighbours' counts and shares take in part of that weight.", "The remaining notes are on the crystal's structure and ground state.", "The crystal's relaxation began in space group C2/m with 15 atoms in the primitive cell, and ended within 0.03 Å of the higher symmetry of space group R-3m."]}, "run_times": {"this_property": ["Our DFT code, r²SCAN single point with density of states (15 atoms, 4×4×4 k-mesh, 9×9×9 k-mesh for the density of states): 17 s on 16 vCPUs (AMD EPYC)."]}}